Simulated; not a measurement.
{"formula": "InGa4", "space_group": "I4/mmm", "property": "plasma frequency and Fermi velocity", "method": {"name": "r²SCAN", "program": "The DFT code and BoltzTraP2 26.3.1", "known_error": "In our tests on 28 metals, its plasma frequencies missed the measured ones by 13% in the median and were mostly too high, most of all in the magnets Fe and FeSn, at 1.7 and 2.6 times the measured."}, "notes": ["BoltzTraP2 interpolated the bands from 9633 irreducible k-points. The sums over the Fermi surface are at 300 K, without spin–orbit coupling. The plasma frequency is Drude's, unscreened. All electrons are taken to have one mean free path λ, which isn't calculated. Correlations that make electrons heavier are left out."], "structure": {"cell": {"a": 4.253, "c": 11.28}, "sites": [["In", "2a", 0, 0, 0], ["Ga", "4d", 0, 0.5, 0.25], ["Ga", "4e", 0, 0, 0.3896]], "relaxed_in": "r²SCAN", "starting_structure": "a calculated one from the Alexandria database"}, "values": {"plasma_frequency_eV": 6.99, "rms_fermi_velocity_1e5_m_per_s": 10.3, "resistivity_times_mean_free_path_1e-16_ohm_m2": 11.2, "lowest_plasma_frequency_eV": 5.26, "highest_plasma_frequency_eV": 7.71, "resistivity_times_mean_free_path_along_best_axis_1e-16_ohm_m2": 9.54, "resistivity_times_mean_free_path_along_worst_axis_1e-16_ohm_m2": 16.9}, "ground_state": {"method": "r²SCAN", "program": "dft", "energy_above_hull_meV_per_atom": 51, "magnetic_order": "none"}, "notes_on_the_results": {"notes": ["The plasma frequency is 7.71 eV in the ab plane and 5.26 along c, with a root mean square of 6.99. On their own k-mesh, these sums have 0.36 states per eV and atom at the Fermi level.", "The resistivity times λ is 9.54 × 10⁻¹⁶ Ω m² in the ab plane and 16.9 along c, with a harmonic mean of 11.2.", "The remaining notes are on the crystal's structure and ground state.", "The crystal's relaxation began in space group Fmmm with 5 atoms in the primitive cell, and ended within 0.03 Å of the higher symmetry of space group I4/mmm."]}, "run_times": {"this_property": ["r²SCAN single point with band energies, 7 runs (5 atoms, 512 k-points): from 13 s (bands at 87 k-points) to 24 s (bands at 320 k-points) on 4 vCPUs (AMD EPYC), summing to 2.3 min.", "r²SCAN single point with band energies, 6 runs (5 atoms, 512 k-points): from 8 s (bands at 444 k-points) to 20 s (bands at 3,211 k-points) on 16 vCPUs (AMD EPYC), summing to 94 s.", "BoltzTraP2, band interpolation and Boltzmann transport, 4 runs (5 atoms, 5 bands): from 8 s (444 irreducible k-points) to 16 s (1,237 irreducible k-points) on 4 vCPUs (AMD EPYC), summing to 43 s.", "BoltzTraP2, band interpolation and Boltzmann transport, 2 runs (5 atoms, 5 bands): 61 s (3,434 irreducible k-points) and 7.2 min (9,633 irreducible k-points) on 32 vCPUs (AMD EPYC).", "Together these used 5.0 vCPU-hours."]}}